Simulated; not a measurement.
{"material": "amorphous Ge₂₆Si₅Se₆₉", "nominal_atomic_percent": {"Ge": 26.0, "Se": 69.0, "Si": 5.0}, "how_its_cells_were_made": "A learned potential (a NEP) cooled 6 melts of about 100 atoms (starting temperature 1200 K) at 0.7 K/ps, under 0.3 GPa, and another, PET-MAD, annealed them. VASP, in r²SCAN+rVV10 without spin, then relaxed each glass's atoms and volume at 0 K. The melts were cooled under a load, which was chosen to bring six trial glasses near their measured densities. So fast a quench leaves more disorder than a real glass has, and the composition may really crystallise or unmix.", "cell": "Number 6 of 6. One cell's values scatter about the glass's.", "atoms_in_the_cell": {"Ge": 26, "Se": 69, "Si": 5}, "structure": {"method": "A learned potential's quench, last relaxed in r²SCAN+rVV10 by our DFT code.", "cubic_cell_side_angstrom": 14.478, "positions_angstrom": {"Ge": [[1.87, 10.29, 3.29], [1.89, 1.94, 14.09], [12.91, 8.48, 12.49], [13.1, 3.24, 0.34], [10.61, 2.56, 9.95], [8.58, 5.53, 9.24], [7.69, 13.25, 7.28], [12.72, 8.38, 8.77], [6.33, 8.38, 9.14], [5.46, 5.26, 7.59], [4.48, 0.24, 6.79], [5.36, 1.21, 13.9], [6.79, 6.34, 0.01], [5.0, 10.92, 1.71], [3.52, 10.45, 9.78], [10.4, 11.46, 6.45], [9.43, 8.34, 7.08], [0.61, 3.68, 11.4], [7.52, 3.74, 1.43], [3.84, 4.65, 12.94], [12.61, 10.09, 3.04], [1.33, 9.51, 7.03], [10.24, 14.3, 11.21], [0.67, 10.61, 10.68], [6.62, 12.15, 13.81], [13.09, 6.73, 1.47]], "Se": [[10.75, 12.8, 9.44], [2.28, 12.35, 10.56], [10.51, 9.0, 9.15], [7.85, 8.47, 0.29], [12.37, 13.26, 1.7], [10.6, 8.08, 12.48], [14.38, 7.71, 14.16], [6.34, 5.92, 5.49], [6.84, 3.93, 9.01], [14.04, 4.12, 9.31], [2.92, 8.27, 2.61], [3.46, 1.68, 8.42], [3.97, 6.04, 5.07], [3.43, 10.49, 7.39], [1.06, 7.15, 7.17], [3.58, 4.19, 6.6], [13.36, 10.84, 12.18], [5.29, 2.89, 12.24], [5.43, 12.92, 7.99], [9.28, 5.97, 6.99], [8.29, 12.13, 5.32], [7.84, 7.32, 10.61], [2.55, 4.1, 0.35], [0.27, 2.53, 6.16], [12.05, 1.36, 11.42], [9.92, 13.26, 13.35], [13.22, 7.25, 6.78], [1.51, 1.56, 11.77], [11.08, 10.11, 0.99], [12.16, 13.03, 5.53], [2.42, 5.19, 11.11], [11.31, 2.25, 7.67], [10.8, 6.29, 1.27], [2.44, 14.07, 5.73], [6.72, 1.52, 1.37], [10.39, 4.83, 10.6], [0.46, 10.71, 5.17], [2.13, 8.76, 10.7], [14.36, 1.27, 0.64], [13.25, 4.42, 12.77], [5.94, 5.4, 2.01], [13.78, 7.88, 3.35], [14.01, 10.51, 8.46], [10.87, 2.37, 0.28], [5.76, 10.3, 10.49], [4.71, 10.7, 13.84], [8.99, 3.65, 3.29], [13.8, 4.58, 2.16], [8.69, 11.31, 12.88], [10.49, 9.21, 5.19], [6.29, 14.05, 12.44], [9.48, 14.43, 2.86], [8.47, 12.24, 9.31], [3.36, 0.24, 0.28], [12.22, 1.89, 3.85], [0.01, 0.29, 8.8], [0.22, 13.02, 2.0], [7.26, 9.3, 7.17], [6.86, 12.38, 1.7], [6.14, 1.09, 5.32], [5.19, 8.85, 2.88], [3.39, 12.08, 3.04], [4.89, 6.78, 13.1], [13.68, 7.25, 10.6], [8.61, 1.36, 10.39], [4.41, 7.05, 8.82], [0.26, 10.67, 1.53], [8.31, 4.64, 13.85], [7.76, 1.15, 7.01]], "Si": [[13.55, 2.25, 8.09], [1.57, 1.01, 7.27], [10.15, 8.21, 0.26], [11.61, 14.14, 3.69], [10.4, 2.03, 2.5]]}}, "density": {"method": "The volume that VASP's r²SCAN+rVV10 gave after the learned potential's quench.", "known_error": "It was about 4% under the measured density in 32 chalcogenide glasses and films.", "g_per_cm3": 4.09}, "thermal_conductivity": {"method": "Calculated by the harmonic theory of Allen and Feldman, in r²SCAN+rVV10 without spin, by our plane-wave PAW DFT code. That relaxed the cell's atoms again at its volume, to 0.003 eV/Å, and found its force constants by perturbation theory, at 300 eV and Γ. They were interpolated to 4×4×4 wavevectors, with the long-ranged forces of the Born charges. A mode's diffusivity sums its couplings to the others by the heat flux, and we gave that sum's delta function a Gaussian's standard deviation of 0.42 meV, which is four spacings of the lower half of the modes. The modes have Bose–Einstein statistics, and the structure is frozen at every temperature. Anharmonicity, the long free paths of sound waves, any electrons' heat and a film's interfaces are left out.", "known_error": "It usually reads low, and it failed its check on changes. For about 35 chalcogenide glasses and films at room temperature, it gave a median of about 0.75 of the measured value, and 0.6 to 1.15 for eight in ten. Most bulk selenides read about 0.7, as did Ge₂Sb₂Te₅, the best-measured film, while one laboratory's films and two Te-rich glasses mostly read high. It followed the changes among bulk Ge–Ga–Se glasses, but among like tellurides it did worse than assuming none. Other temperatures are unchecked, and many such glasses soften or crystallise below 600 K.", "at_300_k_w_per_m_k": 0.141, "along_x_y_and_z_at_300_k_w_per_m_k": [0.183, 0.137, 0.101], "by_temperature_w_per_m_k": {"100 K": 0.124, "150 K": 0.133, "200 K": 0.137, "250 K": 0.139, "300 K": 0.141, "400 K": 0.142, "500 K": 0.142, "600 K": 0.143}}, "dielectric_response": {"method": "Perturbation theory in r²SCAN+rVV10 by our DFT code, on one shifted k-point, with the ions' part from the harmonic modes at Γ. One soft mode can dominate that part in a cell.", "known_error": "These weren't checked against measurements, and defect levels in a quenched cell's gap can inflate them. In 99 chalcogenide cells the electronic constant was a median 6% above that of a method in VASP, and the static one 9%. In this cell, the program warned that the k-points may be too few for this response.", "electronic_dielectric_constant": 6.0, "static_dielectric_constant": 8.16, "mean_born_charges_e": {"Ge": 2.33, "Se": -1.05, "Si": 2.43}}, "run_times": ["r²SCAN+rVV10 relaxation, perturbation theory with a field and Allen–Feldman sums in our DFT code (100 atoms): 992 s on 16 vCPUs (AMD EPYC)."]}